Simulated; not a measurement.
{"formula": "Na2Sm2Ti3O10", "space_group": "I4/mmm", "property": "elastic stiffness", "method": {"name": "r²SCAN, from the stresses under strains of about 1% with the atoms relaxed, at 0 K", "program": "our DFT code", "known_error": "In our tests of r²SCAN on semiconductors and insulators without moments, the bulk modulus was typically 6% from the measured one (167 crystals), and the shear modulus 4%, mostly too high (57)."}, "notes": ["The constants are the independent ones, in Voigt's notation, with x along a and y in the plane of a and b.", "The first three moduli are a polycrystal's, as Hill's means of Reuss's and Voigt's bounds, and they give the sound speeds and the Debye temperature. The hydrostatic bulk modulus is a single crystal's, in the limit of zero pressure. The minimum conductivity is Cahill's estimate of what vibrations alone would carry in the same solid fully disordered, at high temperature, and isn't the crystal's.", "An elastically stable crystal can still have unstable vibrations.", "With 4f held in the core, any softening from those electrons' order or their response to a strain is left out. In our tests on 19 such crystals of trivalent lanthanides, eight of them elements, the bulk modulus was typically 4% from the measured one.", "The remaining notes are on the crystal's structure and ground state.", "Sm is calculated as trivalent, with its 4f electrons held in the core, so their moment and levels are left out. Its PAW file is pslibrary's, regenerated with an added f projector that was set by agreement with VASP.", "Sm's empty 4f level may really lie below the conduction band, and narrow the gap.", "The gap in r²SCAN is usually too narrow, unless a real 4f level lies inside it."], "values": {"bulk_modulus_GPa": 137, "shear_modulus_GPa": 66.2, "young_modulus_GPa": 171, "poisson_ratio": 0.29, "elastically_stable": true, "elastic_constants_GPa": {"C11": 296, "C12": 63.5, "C13": 88.8, "C33": 182, "C44": 44.7, "C66": 88.8}, "density_g_per_cm3": 5.26, "hydrostatic_bulk_modulus_GPa": 135, "bulk_modulus_bounds_GPa": [135, 140], "shear_modulus_bounds_GPa": [61.4, 71.1], "universal_anisotropy_index": 0.83, "bulk_over_shear_modulus": 2.07, "young_moduli_along_x_y_z_GPa": [251, 251, 138], "linear_compressibilities_along_x_y_z_per_TPa": [1.88, 1.88, 3.65], "longitudinal_sound_speed_km_per_s": 6.55, "transverse_sound_speed_km_per_s": 3.55, "mean_sound_speed_km_per_s": 3.96, "debye_temperature_K": 514, "minimum_lattice_thermal_conductivity_W_per_m_K": 1.4}, "structure": {"cell": {"a": 3.802, "c": 28.394}, "sites": [["Na", "4e", 0, 0, 0.288], ["Sm", "4e", 0, 0, 0.4247], ["Ti", "2a", 0, 0, 0], ["Ti", "4e", 0, 0, 0.1464], ["O", "4c", 0, 0.5, 0], ["O", "4e", 0, 0, 0.0674], ["O", "4e", 0, 0, 0.2079], ["O", "8g", 0, 0.5, 0.131]], "relaxed_in": "r²SCAN", "starting_structure": "a calculated one from the Materials Project"}, "ground_state": {"method": "r²SCAN", "program": "our DFT code", "energy_above_hull_meV_per_atom": 46, "magnetic_order_without_4f_moments": "none"}, "run_times": {"this_property": ["Our DFT code, r²SCAN relaxation in a fixed cell for the elastic constants, 4 runs (17 atoms, 81 k-points): from 16 s (6 steps) to 22 s (8 steps) on 16 vCPUs (AMD EPYC), summing to 71 s.", "Our DFT code, r²SCAN relaxation in a fixed cell for the elastic constants (17 atoms, 81 k-points, 1 step): 17 s on 4 vCPUs (AMD EPYC).", "Together these used 20 vCPU-minutes."]}}